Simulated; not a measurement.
{"formula": "FeSbS", "space_group": "P2_1/c", "property": "large polarons", "method": {"name": "r²SCAN, by Fröhlich's model and Feynman's solution of it, from the band masses, the Born charges and the vibrations at Γ", "program": "dft", "known_error": "In our tests on six simple semiconductors and halides, the electrons' coupling lay within 20% of the value that follows from measurements in five (listed by Devreese, arXiv:cond-mat/0004497) and was half of it in CuCl (whose measured phonon we took from memory), and holes, edges of d or f bands and compounds of Pb, Bi or Po weren't tested."}, "notes": ["Spin–orbit coupling is left out. Where an edge is made of the levels of Sb, other than s levels, it can change that carrier's mass severalfold, and the other values change with the mass.", "Masses are in electron masses, at the polar phonons' energy from each band edge, and α is the Fröhlich coupling. The model leaves out short-range forces, which can trap a carrier whatever its α.", "Here k is in the reciprocal vectors of the cell that is given."], "caution": "Some of these results are doubtful; see the notes after them.", "values": {"electron_frohlich_coupling": 0.63, "electron_polaron_binding_meV": 25, "electron_polaron_mass_m_e": 4.8, "hole_frohlich_coupling": null, "hole_polaron_binding_meV": null, "hole_polaron_mass_m_e": null, "mean_longitudinal_polar_phonon_meV": 40}, "structure": {"cell": {"a": 6.018, "b": 5.908, "c": 5.996, "beta": 112.19}, "sites": [["Fe", "4e", 0.1986, 0.0169, 0.1972], ["Sb", "4e", 0.3527, 0.6319, 0.1305], ["S", "4e", 0.1415, 0.137, 0.8288]], "relaxed_in": "r²SCAN", "starting_structure": "a measured one from the Crystallography Open Database"}, "ground_state": {"method": "r²SCAN", "program": "dft", "energy_above_hull_meV_per_atom": 114, "magnetic_order": "none"}, "notes_on_the_results": {"notes": ["ε∞ is 22.84 and ε₀ is 33.8, and 1/ε∞ − 1/ε₀, as a mean over directions, is 0.0142. The longitudinal polar modes that screen most lie between 28 and 54 meV.", "Electrons, at Γ: the conductivity mass is 4.2, and α uses ⟨√m⟩² = 5.7. Summed over the polar modes, α is 0.63, and with a mean phonon of 40 meV the length √(ħ/2mω) is 4.1 Å. The polaron is bound by 25.4 meV, and its mass is 4.8. With the band's anisotropy, the coupling is taken to add to the polaron's mass as α = 0.70 would in a round band. By direction and band, the masses run from about 2.8 to 13 or more, so one mass stands for them only roughly. So heavy a carrier, with so short a length, may really be a small polaron, which this model doesn't describe. At 0.57 Å⁻¹ from this edge the band is still within 0.03 eV of it, where even the heaviest fitted mass would put it 0.09 eV away. So these carriers are heavier along that way than the model takes them to be, and their values are rough. Another valley at the zone-boundary point k = (0.5, 0.5, −0.5), 0.06 eV further from the gap, is left out.", "Holes, at a point near k = (0.49, 0, −0.34): the conductivity mass is 1.4, and α uses ⟨√m⟩² = 1.5. Summed over the polar modes, α is 0.32, and with a mean phonon of 40 meV the length √(ħ/2mω) is 8.0 Å. The polaron is bound by 13.0 meV, and its mass is 1.5. None of these numbers for the holes counts as a value, since in r²SCAN another valley at a point near k = (0.5, 0, 0), or a flat stretch of the band, lies within 0.05 eV of their edge, and the model leaves that out.", "With so narrow a calculated gap, ε∞ and a light band's mass can be far off, and the polarons' values with them.", "The remaining notes are on the crystal's structure and ground state.", "Without spin–orbit coupling, a narrow gap in r²SCAN of a compound of Sb, Te, Hg or Tl can be too wide as well as too narrow."]}, "run_times": {"this_property": ["r²SCAN DFPT Γ-point phonons, permittivity and Born charges with their ground state (12 atoms, 120 k-points, further k-points of its own for the field's response): 58 s on 16 vCPUs (AMD EPYC).", "r²SCAN single point with band energies, 2 runs (12 atoms, 120 k-points): 8 s (bands at 105 k-points) and 8 s (bands at 197 k-points) on 16 vCPUs (AMD EPYC).", "r²SCAN single point with band energies, 7 runs (12 atoms, 120 k-points): from 13 s (bands at 15 k-points) to 20 s (bands at 44 k-points) on 4 vCPUs (AMD EPYC), summing to 1.7 min.", "Together these used 27 vCPU-minutes."]}}